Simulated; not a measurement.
{"formula": "Ba3O2(PO4)", "space_group": "Cm", "property": "altermagnetism and spin splitting", "method": {"name": "r²SCAN", "program": "dft", "known_error": "Its classing of a given order agreed with a second analysis for all 137 antiferromagnets in our tests, so it is as sure as the calculated order and structure."}, "notes": ["The remaining notes are on the crystal's structure and ground state.", "Where the moments lie on non-metals, the gap in r²SCAN can be far narrower than a hybrid functional's.", "r²SCAN can choose the wrong magnetic order, or give one to a crystal that really has none."], "caution": "The crystal's structure or ground state is in some doubt; see the notes after the results.", "structure": {"cell": {"a": 13.269, "b": 10.46, "c": 5.514, "beta": 90.54}, "sites": [["Ba", "2a", 0, 0, 0], ["Ba", "2a", 0.2146, 0, 0.5056], ["Ba", "4b", 0.0029, 0.3059, 0.4736], ["Ba", "4b", 0.2311, 0.3041, 0.9773], ["P", "2a", 0.4147, 0, 0.9303], ["P", "2a", 0.8108, 0, 0.4425], ["O", "2a", 0.4065, 0, 0.2103], ["O", "2a", 0.5258, 0, 0.8457], ["O", "2a", 0.7006, 0, 0.3462], ["O", "2a", 0.8149, 0, 0.7223], ["O", "4b", 0.1048, 0.1637, 0.757], ["O", "4b", 0.1172, 0.1618, 0.2162], ["O", "4b", 0.3616, 0.1206, 0.8239], ["O", "4b", 0.3652, 0.3789, 0.3453]], "relaxed_in": "r²SCAN", "starting_structure": "a calculated one from the Alexandria database"}, "values": {"is_altermagnet": false, "largest_spin_moment_within_a_sphere_μB": 0.48, "best_other_order_less_best_altermagnet_meV_per_magnetic_atom": -2.0}, "ground_state": {"method": "r²SCAN", "program": "dft", "energy_above_hull_meV_per_atom": 115, "magnetic_order": "antiferromagnetic"}, "notes_on_the_results": {"notes": ["In the calculated order, spins are parallel out to 2.54 Å, and opposed in all of the O5–O6 pairs at 2.99 Å and in none of the O6–O6 pairs at 3.39 Å. An element's sites are numbered as they come in the structure. The real crystal's pattern can be another.", "It isn't an altermagnet, since a translation takes one spin's atoms to the other's, which makes the two spins' bands the same at every k-point. Of the orders that were searched, the best altermagnet lies 2 meV per magnetic atom higher. That compares the best order of each sort on the structure and k-points of the search's rougher runs, and so leaves out what each gains by relaxing.", "The remaining notes are on the crystal's structure and ground state.", "The crystal's relaxation began in space group Cmc2_1 with 20 atoms in the primitive cell, and didn't keep that symmetry.", "Against the structure on which the magnetic orders were first compared, the lowest one's relaxation strains the crystal by up to 1.1% and shifts atoms by up to 0.12 Å."]}}